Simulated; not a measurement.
{"formula": "CaYPtCu", "space_group": "Amm2", "property": "orbital make-up of the electronic states", "method": {"name": "r²SCAN, with Löwdin's projections of the states", "program": "our DFT code", "known_error": "In our tests on 61 crystals, our DFT code and VASP agreed within 0.05 eV on a centre and 1 point on a share nine times in ten, but another choice of orbitals often changes a share by 10 to 60% of itself, and typically moves a centre by 0.1 eV, or by 0.3 for an early metal's d and 0.7 for a metal's p."}, "notes": ["Our DFT code projects the states on free atoms' orbitals, made orthogonal by Löwdin's method, and our own script averages over energy, so counts and shares are approximate.", "A shell's centre is the mean energy of the middle 80% of its filled states, over all its element's atoms, and its marks are the means around their 10% and 90% points. Its count includes its share of the bonds, so a formally empty shell has one too.", "Energies are from the Fermi level, and states are counted down to −12 eV, or −17 for Y 4d. A shell may have gaps between its marks, so its centre is a mean and needn't be a level. Weight in a distant band can pull a mark far out, and the centre too.", "Densities of states are of both spins, and are converged to about 5%, except beside narrow peaks and in dips. Those at the Fermi level are averaged over about 0.1 eV, so beside a steep edge they take in its tail.", "The rest of the states lies in shells that aren't named, such as most elements' outer s, or in no orbital, as between the atoms. Most metals' empty p shells aren't projected on, so their neighbours' counts and shares take in part of that weight.", "The empty d shell of Ca is projected on for the shares, and not for the counts.", "The d shells of Ca and Y are wide enough to take in part of the neighbours' states, so their weight in the filled states and at the Fermi level can be too high.", "These states are calculated without spin–orbit coupling, which would split Pt 5d."], "values": {"filled_shells": {"Y 4d": {"electrons_per_atom": 2.1, "centre_eV": -2.42, "lower_mark_eV": -4.6, "upper_mark_eV": -0.2}, "Pt 5d": {"electrons_per_atom": 9.2, "centre_eV": -3.46, "lower_mark_eV": -4.3, "upper_mark_eV": -2.2}, "Cu 3d": {"electrons_per_atom": 9.8, "centre_eV": -3.06, "lower_mark_eV": -4.0, "upper_mark_eV": -2.3}}, "states_at_the_fermi_level_per_eV_per_atom": 0.69, "mean_states_per_eV_per_atom_in_ranges_from_the_fermi_level": {"−1.5 to 0 eV": 0.34, "−0.3 to 0 eV": 0.57, "0 to 0.3 eV": 0.61, "0 to 1.5 eV": 0.77}, "shares_at_the_fermi_level_percent": {"Y 4d": 40, "Ca 3d": 19, "Pt 5d": 6, "Cu 3d": 3, "the rest": 33}, "states_at_the_fermi_level_per_eV_per_atom_of_its_element": {"Ca 3d": 0.52, "Y 4d": 1.09, "Pt 5d": 0.16, "Cu 3d": 0.079}}, "structure": {"cell": {"a": 4.223, "b": 3.927, "c": 10.823}, "sites": [["Ca", "2a", 0, 0, 0], ["Y", "2b", 0.5, 0, 0.2808], ["Pt", "2a", 0, 0, 0.7192], ["Cu", "2b", 0.5, 0, 0.5758]], "relaxed_in": "r²SCAN", "starting_structure": "a calculated one from the Alexandria database"}, "ground_state": {"method": "r²SCAN", "program": "our DFT code", "energy_above_hull_meV_per_atom": 44, "magnetic_order": "none"}, "notes_on_the_results": {"notes": ["Within 1.5 eV of the Fermi level the density of states, per eV and atom and averaged over about 0.1 eV, is highest (0.94) at the upper end of that range. Within 1.5 eV of the Fermi level it is lowest (0.12) at −1.40 eV."]}, "run_times": {"this_property": ["Our DFT code, r²SCAN single point with density of states, 2 runs (4 atoms, 900 k-points, 5,184-point k-mesh for the density of states): 24 to 33 s each on 16 vCPUs.", "Of these, the runs added for the analysis of the shells (methods run: r²SCAN) used 8.8 vCPU-minutes.", "Of these, the runs added for the analysis of the Fermi level (methods run: r²SCAN) used 6.4 vCPU-minutes.", "A calculation may also rest on runs that weren't added for it."]}}